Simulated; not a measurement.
{"formula": "LaCuOTe", "space_group": "P4/nmm", "property": "relaxed structure and ground state", "method": {"name": "PBEsol", "program": "VASP 6.6.1", "in_general": "The crystal is relaxed with density functional theory in VASP, a plane-wave PAW code, using PBEsol, a GGA functional, with spin. DFT starts from a learned potential's guess (PET-MAD or PET-OMat) where that lies near the starting structure, and from the starting structure too where the guess goes far. A few collinear magnetic orders are tried wherever a moment survives, and the relaxation keeps the starting symmetry unless such an order lowers it. All this is at 0 K, for perfectly ordered crystals, without zero-point energy, spin–orbit coupling, a Hubbard U or long-range dispersion forces. VASP gives the energies, forces and stresses, and our own optimiser moves the atoms and the cell, with the stress corrected for the finite cutoff.", "caveats": ["Spin–orbit coupling, which is left out, may narrow this gap. In our tests on 257 tellurides, pooled over methods from PBE and r²SCAN to hybrids and G₀W₀, it took 0.2 eV off the gap in the median, and up to 0.6."]}, "values": {"volume_Å3_per_atom": 19.63, "density_g_per_cm3": 7.32, "formation_energy_eV_per_atom": -1.916, "band_gap_eV": 1.07, "least_direct_gap_eV": 1.07, "magnetic_order": "none"}, "structure": {"origin_choice": 2, "cell": {"a": 4.134, "c": 9.189}, "sites": [["La", "2c", 0.25, 0.25, 0.3717], ["Cu", "2a", 0.75, 0.25, 0], ["O", "2b", 0.75, 0.25, 0.5], ["Te", "2c", 0.25, 0.25, 0.8244]], "relaxed_in": "PBEsol", "starting_structure": "a calculated one from the Materials Project", "before_relaxation": {"space_group": "P4/nmm", "origin_choice": 2, "cell": {"a": 4.183, "c": 9.385}, "sites": [["La", "2c", 0.25, 0.25, 0.3737], ["Cu", "2a", 0.75, 0.25, 0], ["O", "2b", 0.75, 0.25, 0.5], ["Te", "2c", 0.25, 0.25, 0.8244]]}}, "notes_on_the_results": {"notes": ["Relaxed LaCuOTe: space group P4/nmm, 8 atoms in the primitive cell, 19.63 Å³ per atom, 7.32 g/cm³", "Neighbours: La has 4 O at 2.38 Å and 4 Te at 3.43 Å [LaO₄Te₄ square antiprism; 1 more Te at 4.16 Å]. Cu has 4 Te at 2.62 Å and 4 Cu at 2.92 Å [CuTe₄ tetrahedron, angles 104 to 112°]. O has 4 La at 2.38 Å. Te has 4 Cu at 2.62 Å and 4 La at 3.43 Å. The shortest La–La distance is 3.76 Å and La–Cu 3.99 Å.", "Formation energy: −1.916 eV per atom, from double hcp La (space group P6_3/mmc), fcc Cu (space group Fm-3m), O₂ molecules and trigonal Te (space group P3_121).", "Magnetism: no moments survive from a start with parallel spins.", "Band gap (PBEsol): 1.07 eV, direct, at Γ. Spin–orbit coupling, which is left out, may narrow this gap. In our tests on 257 tellurides, pooled over methods from PBE and r²SCAN to hybrids and G₀W₀, it took 0.2 eV off the gap in the median, and up to 0.6."]}, "run_times": {"this_calculation": ["VASP, PBEsol single point, 2 runs (8 atoms): 38 s (128 k-points) and 58 s (32 k-points, spin-polarised, light settings) on 16 vCPUs.", "The learned potential PET-OMat, finite-difference Hessian to precondition DFT's relaxation (8 atoms): 11 s on 4 vCPUs (AMD EPYC).", "VASP, PBEsol relaxation (8 atoms, 32 k-points, 4 steps): 1.8 min on 16 vCPUs (AMD EPYC).", "VASP, PBEsol single point with band energies (8 atoms, 64 k-points, bands at 58 k-points): 59 s on 16 vCPUs (Intel Xeon).", "Together these used 71 vCPU-minutes."]}}